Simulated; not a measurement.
{"formula": "Sc4RuRh2Sn", "space_group": "R-3m", "property": "Mössbauer parameters", "of": {"nucleus": "99Ru"}, "method": {"name": "r²SCAN", "program": "dft", "known_error": "In our tests its isomer shifts missed 11 measured ones by 0.06 mm/s on average, of a range of 1.9."}, "notes": ["The parameters are for atoms at rest. Velocities are for the γ ray of 89.4 keV. The coupling is eQVzz, for the excited level's tabulated quadrupole moment Q of +231 mb (Stone, IAEA, INDC(NDS)-0833, 2021).", "The isomer shift is against Ru metal, from the density at the nucleus by a straight line that is fitted to the measured shifts of 11 sites. Four of those are complex ions, which we calculated in salts of our own choice. We haven't compared this nucleus's calculated couplings with measured ones.", "Spin–orbit coupling is left out, which can move the gradients at and beside Sn. In our tests it moved some heavy elements' by next to nothing, and Bi's in Bi₂Se₃ by over half."], "values": {"sites": {"Ru": {"isomer_shift_mm_per_s": -0.12, "quadrupole_coupling_mm_per_s": 0.26, "Vzz_1e21_V_per_m2": 3.35, "asymmetry": 0, "Vzz_axis": "along c (towards a neighbouring Sc)"}}}, "structure": {"cell": {"a": 4.63, "c": 23.173}, "sites": [["Sc", "6c", 0, 0, 0.1155], ["Sc", "6c", 0, 0, 0.3693], ["Ru", "3a", 0, 0, 0], ["Rh", "6c", 0, 0, 0.2518], ["Sn", "3b", 0, 0, 0.5]], "relaxed_in": "r²SCAN", "starting_structure": "a calculated one from the Alexandria database"}, "ground_state": {"method": "r²SCAN", "program": "dft", "energy_above_hull_meV_per_atom": 78, "magnetic_order": "none"}, "notes_on_the_results": {"notes": ["By Löwdin's projections, Ru's d orbitals hold 7.61 electrons, and dxy + dx²−y² − (dxz + dyz)/2 − dz² is +0.05, with z along the axis of Vzz. These counts move charge from anions to cations, so they compare only between sites with like neighbours, and to about 0.03 electron. A positive imbalance makes Vzz more positive, but uneven p orbitals, which aren't counted, often outweigh it."]}, "run_times": {"this_property": ["r²SCAN single point with electric field gradients (8 atoms, 2,916 k-points): 12 s on 16 vCPUs (AMD EPYC).", "r²SCAN single point with electric field gradients (8 atoms, 1,372 k-points): 21 s on 4 vCPUs (AMD EPYC).", "r²SCAN single point (8 atoms, 784 k-points): 20 s on 4 vCPUs (AMD EPYC).", "Together these used 5.9 vCPU-minutes."]}}